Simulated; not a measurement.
{"series": "The ions of Y(iPr-fmd)ₙ, in the gas", "what_changes": "the number of iPr-fmd ligands, n", "about": "These values are gathered from the members' own records, and the series may have further members that aren't given here. A pair of members is compared in the methods that have both. The methods disagree on it if two put it in opposite orders, each by more than any stated margin, and it's otherwise too close to tell if one is within that margin. Signs are counted likewise. A percentage is null where the mean size is within the margin. Agreement between methods doesn't show that they're right.", "quantities": [{"quantity": "the vertical ionisation energy, in eV", "methods_and_checks": ["Single points in PySCF, in a triple-zeta basis with diffuse functions (quadruple zeta for CCSD(T)), on ωB97X-D3(BJ) structures, with a shared spin–orbit shift and, unless the value is vertical, zero-point energy. A member may never have been made. The check that follows covers only the members that are marked as within it. On 24 measured vertical ionisation energies of transition metals' compounds (d⁰ and d¹⁰ halides and oxides, metallocenes and two carbonyls), ωB97M-V is off by a mean of 0.22 eV (2.3%), which passes the limit of 5% that was set beforehand, as do its trends."], "members": [{"member": "Y(iPr-fmd)", "ωB97M-V": 5.1, "PBE0-D3(BJ)": 4.88, "r²SCAN-D4": 4.7, "B2GP-PLYP-D3(BJ)": 5.03}, {"member": "Y(iPr-fmd)2", "ωB97M-V": 4.32, "PBE0-D3(BJ)": 4.42, "r²SCAN-D4": 4.49, "B2GP-PLYP-D3(BJ)": 4.36}, {"member": "Y(iPr-fmd)3", "ωB97M-V": 7.21, "PBE0-D3(BJ)": 6.84, "r²SCAN-D4": 6.54, "B2GP-PLYP-D3(BJ)": 7.28}], "agreement": {"margin": 0.05, "all methods": {"on_each_member's_sign": {"agree": 3, "disagree": 0}, "on_each_pair's_order": {"agree": 3, "disagree": 0}}, "PBE0-D3(BJ) against ωB97M-V": {"on_each_member's_sign": {"agree": 3, "disagree": 0}, "on_each_pair's_order": {"agree": 3, "disagree": 0}, "mean_difference": -0.163, "mean_absolute_difference_as_percent_of_the_mean_size": 4.1, "mean_absolute_difference_in_changes_between_members_as_percent_of_their_mean_size": 16.3}, "r²SCAN-D4 against ωB97M-V": {"on_each_member's_sign": {"agree": 3, "disagree": 0}, "on_each_pair's_order": {"agree": 3, "disagree": 0}, "mean_difference": -0.3, "mean_absolute_difference_as_percent_of_the_mean_size": 7.5, "mean_absolute_difference_in_changes_between_members_as_percent_of_their_mean_size": 29.1}, "B2GP-PLYP-D3(BJ) against ωB97M-V": {"on_each_member's_sign": {"agree": 3, "disagree": 0}, "on_each_pair's_order": {"agree": 3, "disagree": 0}, "mean_difference": 0.0133, "mean_absolute_difference_as_percent_of_the_mean_size": 1.1, "mean_absolute_difference_in_changes_between_members_as_percent_of_their_mean_size": 4.8}}}, {"quantity": "the adiabatic ionisation energy, in eV", "methods_and_checks": ["Single points in PySCF, in a triple-zeta basis with diffuse functions (quadruple zeta for CCSD(T)), on ωB97X-D3(BJ) structures, with a shared spin–orbit shift and, unless the value is vertical, zero-point energy. A member may never have been made. Each ion has the lowest form that any start reached. Other isomers weren't searched for, and may lie lower. The check that follows covers only the members that are marked as within it. On 23 measured adiabatic ionisation energies of transition metals' compounds (small oxides, carbonyls, Cp compounds and three monofluorides), ωB97M-V is off by a mean of 0.22 eV (2.9%), which passes the limit of 5% that was set beforehand, as do its trends."], "members": [{"member": "Y(iPr-fmd)", "ωB97M-V": 5.0, "PBE0-D3(BJ)": 4.75, "r²SCAN-D4": 4.58, "B2GP-PLYP-D3(BJ)": 4.91}, {"member": "Y(iPr-fmd)2", "ωB97M-V": 3.92, "PBE0-D3(BJ)": 3.96, "r²SCAN-D4": 4.05, "B2GP-PLYP-D3(BJ)": 3.92}, {"member": "Y(iPr-fmd)3", "ωB97M-V": 6.81, "PBE0-D3(BJ)": 6.66, "r²SCAN-D4": 6.57, "B2GP-PLYP-D3(BJ)": 6.89}], "agreement": {"margin": 0.05, "all methods": {"on_each_member's_sign": {"agree": 3, "disagree": 0}, "on_each_pair's_order": {"agree": 3, "disagree": 0}}, "PBE0-D3(BJ) against ωB97M-V": {"on_each_member's_sign": {"agree": 3, "disagree": 0}, "on_each_pair's_order": {"agree": 3, "disagree": 0}, "mean_difference": -0.12, "mean_absolute_difference_as_percent_of_the_mean_size": 2.8, "mean_absolute_difference_in_changes_between_members_as_percent_of_their_mean_size": 10.0}, "r²SCAN-D4 against ωB97M-V": {"on_each_member's_sign": {"agree": 3, "disagree": 0}, "on_each_pair's_order": {"agree": 3, "disagree": 0}, "mean_difference": -0.177, "mean_absolute_difference_as_percent_of_the_mean_size": 5.0, "mean_absolute_difference_in_changes_between_members_as_percent_of_their_mean_size": 19.0}, "B2GP-PLYP-D3(BJ) against ωB97M-V": {"on_each_member's_sign": {"agree": 3, "disagree": 0}, "on_each_pair's_order": {"agree": 3, "disagree": 0}, "mean_difference": -0.00333, "mean_absolute_difference_as_percent_of_the_mean_size": 1.1, "mean_absolute_difference_in_changes_between_members_as_percent_of_their_mean_size": 5.9}}}, {"quantity": "the peak of the total cross section for ionisation by electrons, in Å²", "methods_and_checks": ["The binary-encounter-Bethe (BEB) model, on PySCF's Hartree–Fock orbitals with its threshold moved to DFT's ionisation energy, or on G₀W₀'s levels from ωB97X-D3(BJ). Both have core potentials beyond Ne. On 1 measured peak cross section of a transition metal's compound, BEB on Hartree–Fock's levels is off by 0.30 Å² (2.0%), but that is too few to judge."], "members": [{"member": "Y(iPr-fmd)", "BEB on Hartree–Fock's levels": 27.3, "BEB on G₀W₀'s levels": 31.0}, {"member": "Y(iPr-fmd)2", "BEB on Hartree–Fock's levels": 47.7, "BEB on G₀W₀'s levels": 55.3}, {"member": "Y(iPr-fmd)3", "BEB on Hartree–Fock's levels": 69.4}], "agreement": {"BEB on G₀W₀'s levels against BEB on Hartree–Fock's levels": {"on_each_member's_sign": {"agree": 2, "disagree": 0}, "on_each_pair's_order": {"agree": 1, "disagree": 0}, "mean_difference": 5.65, "mean_absolute_difference_as_percent_of_the_mean_size": 15.1, "mean_absolute_difference_in_changes_between_members_as_percent_of_their_mean_size": 19.1}}}, {"quantity": "the mean static electronic polarisability, in Å³", "methods_and_checks": ["ωB97M-V without its VV10 term, in PySCF, with all electrons in x2c-TZVPPall and diffuse functions. The polarisability is the electronic part alone, from the dipole in small static fields. The check that follows covers only the members that are marked as within it. On 16 measured polarisabilities (of hydrides, halides, three metallocenes and OsO4), ωB97M-V is off by a mean of 0.31 Å³ (3.6%), which passes the limit of 6% that was set beforehand, as do its trends."], "members": [{"member": "Y(iPr-fmd)", "ωB97M-V": 36.5}, {"member": "Y(iPr-fmd)2", "ωB97M-V": 43.7}, {"member": "Y(iPr-fmd)3", "ωB97M-V": 50.8}]}]}